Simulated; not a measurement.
{"formula": "RbCu4Se3", "space_group": "P4/mmm", "property": "vacancy", "of": {"defect": "Cu vacancy", "charge": 0}, "method": {"name": "r²SCAN supercell, relaxed in a fixed cell", "program": "dft", "known_error": "In 25 pure metals the vacancy's energy was 0.3 eV from the measured one on average and up to 1.1 eV off; no alloy or metallic compound was checked, and of magnetic compounds only two oxides, whose O vacancies were 0.3 and 0.9 eV too high."}, "notes": ["It is in a supercell of 64 atoms that repeats every 11.4 Å."], "caution": "Some of these results are doubtful; see the notes after them.", "structure": {"cell": {"a": 4.014, "c": 10.001}, "sites": [["Rb", "1a", 0, 0, 0], ["Cu", "4i", 0, 0.5, 0.3439], ["Se", "1b", 0, 0, 0.5], ["Se", "2h", 0.5, 0.5, 0.2097]], "relaxed_in": "r²SCAN", "starting_structure": "a calculated one from the Materials Project"}, "values": {"formation_energy_with_its_atom_put_in_its_element_eV": 0.22, "the_same_with_no_atom_moved_eV": 0.34, "element_as": "fcc Cu (space group Fm-3m)", "change_of_net_moment_muB": 0.0}, "ground_state": {"method": "r²SCAN", "program": "dft", "energy_above_hull_meV_per_atom": 12, "magnetic_order": "none"}, "notes_on_the_results": {"notes": ["Relaxing moves the nearest atoms: 4 Se by 0.04 Å inwards on average; 4 Cu by 0.06 Å inwards on average.", "A learned potential (PET-OMat) gave DFT its first guess, and found no other low minimum by pushing the atoms around this vacancy.", "The crystal lies above a mixture that has elemental Cu, so Cu's chemical potential in it may be above the element's, which would raise the energy by as much."]}, "run_times": {"this_property": ["The learned potential PET-OMat, relaxations of a supercell with a vacancy (63 atoms, 1 defect position): 52 s on 16 vCPUs (AMD EPYC).", "r²SCAN relaxation in a fixed cell, 2 runs (16 k-points): 6.2 min (63 atoms, 5 steps) and 10 min (64 atoms, 4 steps) on 16 vCPUs (AMD EPYC).", "r²SCAN single point, 5 runs: from 2.7 min (63 atoms, 16 k-points) to 15 min (64 atoms, 5×5×5 k-mesh) on 16 vCPUs, summing to 57 min.", "r²SCAN single point, 2 runs (8 atoms): 6 s (128 k-points) and 19 s (1,000 k-points) on 4 vCPUs (AMD EPYC).", "Together these used 20 vCPU-hours.", "Its runs, timed or not, include those on the perfect crystal, but not any shared ones behind its element's energy."]}}